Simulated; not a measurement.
{"formula": "RbZn4(BO3)3", "space_group": "P2/c", "property": "point defect", "of": {"defect": "O vacancy", "site": ["O", "4g", 0.0436, 0.2525, 0.8914]}, "method": {"name": "HSE06 supercell at one k-point, with the atoms held where r²SCAN left them after a search in PBEsol, and corrected for its size", "program": "VASP 6.6.1, with our DFT code for the band gap and the permittivities, and pydefect 0.10.1 for the correction", "known_error": "Seven anion vacancies' levels were 0.5 eV from measured ones on average."}, "notes": ["Charges from +2 to 0 were calculated, in a supercell of 68 atoms whose images lie 8.5 Å apart. There, at one mean-value k-point, away from Γ, VASP relaxed eight defect structures with PBEsol, and then, with r²SCAN, the best at each charge that the defect held. A relaxation stops, often at its first step in the second functional, once it is predicted to gain under 4 meV more in the first or 8 meV in the second, and that gain is counted. One that runs out of steps may have up to 50 meV left. The size correction (after Kumagai and Oba) uses a static permittivity of 6.7 to 8.2 by axis. Of three sites it is on the one that is lowest at a charge of +2, by 0.34 and 0.43 eV in PBEsol. Its other charges were started only there, and on another site its levels may differ. Of the five sites that O has, only three were calculated.", "The remaining notes are on the crystal's structure and ground state.", "The gap in r²SCAN is typically 20 to 30% too narrow, by our tests."], "caution": "Some of these results are doubtful; see the notes after them.", "structure": {"cell": {"a": 6.854, "b": 5, "c": 12.696, "beta": 92.46}, "sites": [["Rb", "2e", 0, 0.2289, 0.25], ["Zn", "4g", 0.209, 0.3348, 0.5609], ["Zn", "4g", 0.487, 0.1494, 0.1246], ["B", "2f", 0.5, 0.6538, 0.25], ["B", "4g", 0.1897, 0.1531, 0.9535], ["O", "2f", 0.5, 0.3773, 0.25], ["O", "4g", 0.0436, 0.2525, 0.8914], ["O", "4g", 0.2628, 0.1057, 0.4381], ["O", "4g", 0.2737, 0.2956, 0.0378], ["O", "4g", 0.4065, 0.2087, 0.669]], "relaxed_in": "r²SCAN", "starting_structure": "a measured one from the Crystallography Open Database"}, "values": {"host_band_gap_eV": 4.76, "stable_charges": [2, 0], "further_charges_may_be_stable": true, "transition_levels": [{"charges": "+2/0", "above_valence_band_eV": 2.13, "below_conduction_band_eV": 2.64}]}, "ground_state": {"method": "r²SCAN", "program": "our DFT code", "energy_above_hull_meV_per_atom": 4, "magnetic_order": "none"}, "notes_on_the_results": {"notes": ["VASP then ran HSE06 on three of the defect's structures and on the perfect cell, with the atoms held. Those are the states that were stable in r²SCAN or might become so, and the hybrid hasn't tested any other charge. The valence-band top is the perfect cell's highest level, moved by r²SCAN's step from its k-point to the true top, and the gap of 4.8 eV is HSE06's by our DFT code.", "As the Fermi level rises through the gap, the defect's charge goes from +2 to 0. (+2/0) lies 2.13 eV above the valence-band top and 2.64 eV below the conduction-band bottom. It takes more than one electron at once (negative U), and there the charge +1 lies 0.40 eV higher. No negative state was found to be stable in the gap.", "Counting from the valence-band top, the study from r²SCAN's energies, in the same gap, has (+2/0) at 2.09 eV.", "At a charge of +2, its nearest B (at first 1.34 Å away) moves about 0.6 Å outwards. At a charge of 0, its nearest B (at first 1.34 Å away) moves about 0.1 Å inwards.", "No run was made at a negative charge, since the search stops where PBEsol shows no level of the defect's own for more electrons, so such a state isn't ruled out.", "HSE06 often makes so wide a gap too narrow, by a few tenths of an eV or, in the widest, by over 2 eV, so levels may lie further from one edge or both than is given, and one just inside the true gap may be missed."]}, "run_times": {"this_property": ["Our DFT code, r²SCAN single point (34 atoms, 24 k-points): 45 s on 4 vCPUs (Intel Xeon).", "Our DFT code, HSE06 single point with band energies (34 atoms, 18 k-points, bands at 1 k-point): 2.6 min on 16 vCPUs (Intel Xeon).", "Our DFT code, r²SCAN single point with band energies (34 atoms, 50 k-points, bands at 4 k-points): 18 s on 16 vCPUs (Intel Xeon).", "Our DFT code, r²SCAN DFPT Γ-point phonons, permittivity and Born charges with their ground state (34 atoms, 24 k-points, further k-points of its own for the field's response): 3.3 min on 16 vCPUs (Intel Xeon).", "pydefect, finite-size charge corrections, 10 runs: 2 to 3 s each on 4 vCPUs, summing to 21 s.", "Its runs, timed or not, include those on the perfect crystal, and the semilocal search for the defect's structures."]}}